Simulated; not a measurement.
{"formula": "AlP", "space_group": "F-43m", "property": "point defect", "of": {"defect": "Mg on Al's site"}, "method": {"name": "DD-RSH-CAM supercell at one k-point, with the atoms relaxed from where r²SCAN left them after a search in PBEsol, and corrected for its size, with r²SCAN's changes of energy in a larger supercell of 128 atoms", "program": "VASP 6.6.1, with our DFT code for the band gap and the permittivities, and pydefect 0.10.1 for the correction", "known_error": "Four deep acceptors' levels were 0.4 to 1.2 eV deeper than measured; those tests had no larger supercell and no relaxation in the hybrid."}, "notes": ["Charges from +1 to −1 were calculated, in a supercell of 54 atoms whose images lie 11.6 Å apart. There, at one mean-value k-point, away from Γ, VASP relaxed eight defect structures with PBEsol, and then, with r²SCAN, the best at each charge that the defect held. A relaxation stops, often at its first step in the second functional, once it is predicted to gain under 4 meV more in the first or 8 meV in the second, and that gain is counted. One that runs out of steps may have up to 50 meV left. The size correction (after Kumagai and Oba) uses a static permittivity of 9.5.", "The remaining notes are on the crystal's structure and ground state.", "The gap in r²SCAN is typically 20 to 30% too narrow, by our tests."], "caution": "Some of these results are doubtful; see the notes after them.", "values": {"stable_charges": null, "transition_levels": null}, "structure": {"cell": {"a": 5.479}, "sites": [["Al", "4a", 0, 0, 0], ["P", "4c", 0.25, 0.25, 0.25]], "relaxed_in": "r²SCAN", "starting_structure": "a measured one from the Crystallography Open Database"}, "ground_state": {"method": "r²SCAN", "program": "our DFT code", "energy_above_hull_meV_per_atom": 0, "magnetic_order": "none"}, "notes_on_the_results": {"notes": ["VASP then relaxed the perfect cell and three of the defect's structures in DD-RSH-CAM, on the same lattice. The perfect cell's atoms hardly moved. The valence-band top is the perfect cell's highest level, moved by r²SCAN's step from its k-point to the true top, and the gap of 2.5 eV is DD-RSH-CAM's by our DFT code. DD-RSH-CAM's share of exact exchange falls from 100% at short range to 14% at long range, which is the inverse of the crystal's electronic permittivity, and is half way between at 0.4 Å.", "With r²SCAN, VASP also relaxed the states that are stable or nearly so in a larger supercell, of 128 atoms whose images lie 15.5 Å apart, and corrected them likewise. That changed their energies by +0.08 eV at 0 and −0.04 eV at −1. DD-RSH-CAM wasn't run in that cell, and its energies at those charges are given the same changes. A still larger cell might move a level by up to as much again, either way.", "Its levels in DD-RSH-CAM aren't settled, since at a charge of 0 a carrier has a wide orbital, which in so small a cell gains up to 0.2 eV too much by exchange with itself.", "Counting from the valence-band top, the study from r²SCAN's energies, in HSE06's gap of 2.3 eV, has (0/−1) at 0.50 eV. That puts (0/−1) 1.79 eV below HSE06's conduction-band bottom. That study's energy at a charge of 0 isn't plain r²SCAN's, whose self-interaction tends to spread a carrier. The trapped hole's energy is taken from its orbital, as calculated in the same structure without that carrier.", "These further numbers aren't settled. By DD-RSH-CAM's own states, at +1, 0 and −1, (0/−1) lies 0.48 eV above the valence-band top. The energy of so spread a hole depends on the cell. At its one k-point, the perfect crystal's highest filled level lies 0.07 eV below the valence-band top, and the hole gains up to 0.24 eV by exchange with itself."]}, "run_times": {"this_property": ["Our DFT code, r²SCAN DFPT permittivity and Born charges with their ground state (2 atoms, 6×6×6 k-mesh, 6×6×6 k-mesh for the density and further k-points of its own for the field's response): 5 s on 4 vCPUs (AMD EPYC 9R45).", "Our DFT code, RPA@r²SCAN dielectric matrix at one q-point with its ground state (2 atoms, 2×2×2 k-mesh, 369 empty bands, 150 eV screening cutoff): 2 s on 4 vCPUs (AMD EPYC).", "Our DFT code, DD-RSH-CAM single point (2 atoms, 6×6×6 k-mesh): 4 s on 16 vCPUs (AMD EPYC).", "Our DFT code, DD-RSH-CAM's screened stand-in single point with band energies (2 atoms, 6×6×6 k-mesh, bands at 2 k-points): 6 s on 16 vCPUs (AMD EPYC).", "Our DFT code, r²SCAN single point (2 atoms, 6×6×6 k-mesh): 3 s on 4 vCPUs (Intel Xeon).", "Our DFT code, HSE06 single point with band energies (2 atoms, 6×6×6 k-mesh, bands at 2 k-points): 7 s on 16 vCPUs (Intel Xeon).", "Our DFT code, r²SCAN single point with band energies (2 atoms, 432 k-points, bands at 4 k-points): 3 s on 4 vCPUs (Intel Xeon).", "Our DFT code, r²SCAN DFPT Γ-point phonons, permittivity and Born charges with their ground state (2 atoms, 6×6×6 k-mesh, 6×6×6 k-mesh for the density and further k-points of its own for the field's response): 7 s on 4 vCPUs (Intel Xeon).", "pydefect, finite-size charge corrections, 14 runs: 2 to 3 s each on 4 vCPUs, summing to 32 s.", "Its runs, timed or not, include those on the perfect crystal, and the semilocal search for the defect's structures."]}}